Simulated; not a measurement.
{"formula": "TaNbNi2B2", "space_group": "Amm2", "property": "optical response and colour of a metal", "method": {"name": "r²SCAN", "program": "dft", "known_error": "In our tests on 21 metals, its reflectance near 633 nm missed the measured one by 4 percentage points in the median, but by 19 to 28 in copper, TiN and AuAl₂, and in an earlier test by 38 in VN."}, "notes": ["The spectrum is that of independent particles, without local fields or spin–orbit coupling. The free electrons' damping isn't calculated, but taken as 0.1 eV. The transitions between bands are smeared by 0.1 eV, and their lifetimes, which would smooth peaks and dips, are left out.", "A reflectance is a flat surface's at normal incidence, and the colour is that of its mirror reflection in daylight. They and ε are means over polarisations. The film is free-standing and has that mean ε, and the sunlight is AM1.5G. The sphere is far smaller than the wavelength, and a value for a range is a mean over photon energy.", "The lowest plasmon is taken as the first energy at which ε₁ rises through zero with an ε₂ under 2, or under 5 if that zero is sharp. The strongest peak of energy loss can lie far higher. Over 8 eV ε₁ often grazes zero, so the plasmon can be many eV wide, and another zero could have counted. Its energy hasn't been tested against measurement."], "values": {"unscreened_plasma_energy_of_free_electrons_eV": 3.47, "least_unscreened_plasma_energy_over_polarisations_eV": 2.2, "polarisation_of_plasmon_and_onset": "along b", "lowest_plasmon_eV": 20.6, "interband_onset_eV": null, "reflectance_percent": {"450 nm": 52, "550 nm": 54, "633 nm": 55, "650 nm": 55}, "permittivity_at_633_nm": {"ε1": 6.0, "ε2": 26}, "interband_ε2": {"0.5 eV": 37, "0.75 eV": 37, "1 eV": 35, "1.25 eV": 35, "1.5 eV": 31, "2 eV": 25, "3 eV": 20, "5 eV": 10}, "colour_CIELAB": {"L*": 78, "a*": 0, "b*": 2, "C*": 2}, "sunlight_absorbed_by_an_opaque_piece_percent": 43, "daylight_through_a_10_nm_film_percent": 18, "width_of_hyperbolic_range_eV": 0.0, "absorption_of_a_small_sphere_in_water_um2_per_um3": {"400 to 700 nm": 11, "700 to 1350 nm": 3.7}, "mean_interband_ε2_from_800_to_2500_nm": 35}, "structure": {"cell": {"a": 3.059, "b": 3.271, "c": 13.231}, "sites": [["Ta", "2a", 0, 0, 0], ["Nb", "2b", 0.5, 0, 0.1978], ["Ni", "2a", 0, 0, 0.8041], ["Ni", "2b", 0.5, 0, 0.3952], ["B", "2a", 0, 0, 0.6337], ["B", "2b", 0.5, 0, 0.5636]], "relaxed_in": "r²SCAN", "starting_structure": "a calculated one from the Open Quantum Materials Database"}, "ground_state": {"method": "r²SCAN", "program": "dft", "energy_above_hull_meV_per_atom": 29, "magnetic_order": "none"}, "notes_on_the_results": {"notes": ["The free electrons' plasma energy is 3.47 eV (3.8 along a, 4.1 along b and 2.2 along c). The plasmon is given for light polarised along b, where the crystal conducts best. That polarisation's ε₁ first rises through zero at 0.97 eV, but with an ε₂ of 42 that is too damped to count as a plasmon. The lowest zero that is sharp, or has little loss, is the plasmon at 20.60 eV.", "For light polarised along b, the ε₂ of the transitions between bands is already over 1 at 0.3 eV, the lowest energy that is looked at, so no onset is given. A clear window, in which it stays under 1 just above the plasmon, is looked for only where the plasmon lies under 5 eV.", "At 633 nm, depending on the polarisation, it reflects 58% along a, 52% along b and 56% along c, a contrast of 6 points.", "The absorption of a small sphere of it in water has no strong, clear peak between 0.5 and 5 eV, but rises to 49 μm² per μm³ by 5 eV. The sphere's plasmon needs ε₁ near −3.5 and a small ε₂.", "From 2.86 eV to 3.61 eV, ε₁ is negative for one polarisation and positive for another, and that is the widest of several such stretches. But to count as hyperbolic it has to be larger in size than ε₂ in both, and no such range is 0.05 eV wide. Within that stretch it comes nearest at 3.28 eV, where ε is −2.8 + 17i along a, 3.3 + 20i along b and 3.5 + 25i along c."]}, "run_times": {"this_property": ["r²SCAN single point with independent-particle optics (6 atoms, 880 k-points, 440-point k-mesh for the optics, 79 bands, k·p interpolation between the k-points): 71 s on 4 vCPUs (AMD EPYC)."]}}